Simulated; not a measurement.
{"formula": "K2Sb2Se5", "space_group": "P-1", "property": "orbital make-up of the electronic states", "method": {"name": "r²SCAN+rVV10, with Löwdin's projections of the states", "program": "our DFT code", "known_error": "In our tests on 61 crystals, our DFT code and VASP agreed within 0.05 eV on a centre and 1 point on a share nine times in ten, but another choice of orbitals often changes a share by 10 to 60% of itself, and typically moves a centre by 0.1 eV, or by 0.3 for an early metal's d and 0.7 for a metal's p."}, "notes": ["Our DFT code projects the states on free atoms' orbitals, made orthogonal by Löwdin's method, and our own script averages over energy, so counts and shares are approximate.", "A shell's centre is the mean energy of the middle 80% of its filled states, over all its element's atoms, and its marks are the means around their 10% and 90% points. Its count includes its share of the bonds, so a formally empty shell has one too.", "Energies are from the valence-band top, and states are counted down to −17 eV. A shell may have gaps between its marks, so its centre is a mean and needn't be a level. Weight in a distant band can pull a mark far out, and the centre too.", "The shares of the highest filled and the lowest empty state are means over any states that are degenerate with them. Those within 0.3 eV can differ, since a flatter band nearby can outweigh that state.", "The rest of the states lies in shells that aren't named, such as most elements' outer s, or in no orbital, as between the atoms. Most metals' empty p shells aren't projected on, so their neighbours' counts and shares take in part of that weight.", "These states are calculated without spin–orbit coupling, which would split Sb 5p and Se 4p.", "The remaining notes are on the crystal's structure and ground state.", "Without spin–orbit coupling, a narrow gap in r²SCAN+rVV10 of a compound of Sb, Te, Hg or Tl can be too wide as well as too narrow."], "structure": {"cell": {"a": 5.842, "b": 7.181, "c": 7.836, "alpha": 107.86, "beta": 112.94, "gamma": 88.96}, "sites": [["K", "2i", 0.432, 0.1878, 0.8556], ["Sb", "2i", 0.1465, 0.3165, 0.3373], ["Se", "1a", 0, 0, 0], ["Se", "2i", 0.084, 0.5923, 0.1742], ["Se", "2i", 0.2866, 0.7015, 0.6457]], "relaxed_in": "r²SCAN+rVV10", "starting_structure": "a calculated one from the Alexandria database"}, "values": {"filled_shells": {"K 3p": {"electrons_per_atom": 6.0, "centre_eV": -14.11, "lower_mark_eV": -14.2, "upper_mark_eV": -14.0}, "Sb 5s": {"electrons_per_atom": 1.8, "centre_eV": -8.88, "lower_mark_eV": -13.5, "upper_mark_eV": -2.4}, "Sb 5p": {"electrons_per_atom": 2.6, "centre_eV": null, "lower_mark_eV": null, "upper_mark_eV": -1.5}, "Se 4p": {"electrons_per_atom": 4.6, "centre_eV": -2.54, "lower_mark_eV": -5.7, "upper_mark_eV": -0.8}}, "shares_within_0.3_eV_of_the_valence_band_top_percent": {"Se 4p": 72, "Sb 5s": 13, "Sb 5p": 12, "the rest": 3}, "shares_within_0.3_eV_of_the_conduction_band_bottom_percent": {"Sb 5p": 58, "Se 4p": 25, "Sb 5s": 2, "the rest": 15}, "shares_of_the_highest_filled_state_percent": {"Se 4p": 73, "Sb 5s": 13, "Sb 5p": 11, "the rest": 3}, "shares_of_the_lowest_empty_state_percent": {"Sb 5p": 62, "Se 4p": 20, "Sb 5s": 2, "the rest": 17}}, "ground_state": {"method": "r²SCAN+rVV10", "program": "our DFT code", "energy_above_hull_meV_per_atom": 82, "magnetic_order": "none"}, "notes_on_the_results": {"notes": ["Part of Sb 5p lies far down, among the s bands, which pull its lower mark down to −11.0 eV, and can pull its centre too, which comes out at −4.13 eV, so neither is given as a value.", "The highest energy at which K 3p holds most of the states is −13.95 eV, and the next band begins 0.05 eV above that."]}, "run_times": {"this_property": ["Our DFT code, r²SCAN+rVV10 single point with density of states (9 atoms, 150 k-points, 704-point k-mesh for the density of states): 4.0 min on 16 vCPUs (Intel Xeon)."]}}